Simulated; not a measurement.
{"formula": "Ba2InSbSe5", "space_group": "Cmc2_1", "property": "an insulator's gap by GW with its levels iterated, and r²SCAN's screening held", "method": {"name": "evGW₀, starting from the crystal as relaxed in r²SCAN+rVV10", "program": "VASP 6.6.1; our DFT code", "as_run": ["evGW₀, by VASP on top of our DFT code's G₀W₀, on the structure that r²SCAN+rVV10 relaxed in our DFT code, without spin–orbit coupling or phonons. The levels in G are iterated, while the orbitals and the screening stay r²SCAN's."], "by_quantity": ["band gap, least direct gap: evGW₀"], "in_general": "The quasiparticle levels are put back into the Green's function until they reproduce themselves, while the orbitals and the screening stay r²SCAN's. That suits s and p semiconductors, and fails where r²SCAN's bands are poor. Spin–orbit coupling and phonons are left out. On nine simple solids it missed measured gaps, with phonons' effect removed, by 0.1 eV on average and 0.4 at worst. Our DFT code calculates the first step and VASP the further cycles. Our own scripts extrapolate the first step in plane waves and k-points, add the cycles' change, and interpolate onto denser bands."}, "notes": ["evGW₀, by VASP on top of our DFT code's G₀W₀, on the structure that r²SCAN+rVV10 relaxed in our DFT code, without spin–orbit coupling or phonons. The levels in G are iterated, while the orbitals and the screening stay r²SCAN's."], "structure": {"cell": {"a": 4.304, "b": 19.022, "c": 13.157}, "sites": [["Ba", "4a", 0, 0.1134, 0], ["Ba", "4a", 0, 0.1297, 0.3788], ["In", "4a", 0, 0.4393, 0.2418], ["Sb", "4a", 0, 0.218, 0.6658], ["Se", "4a", 0, 0.0439, 0.6306], ["Se", "4a", 0, 0.2836, 0.0252], ["Se", "4a", 0, 0.3104, 0.3213], ["Se", "4a", 0, 0.3545, 0.687], ["Se", "4a", 0, 0.4963, 0.9121]], "relaxed_in": "r²SCAN+rVV10", "starting_structure": "a measured one from the Crystallography Open Database"}, "values": {"band_gap_by_evGW₀_in_eV": 1.85, "least_direct_gap_by_evGW₀_in_eV": 2.38}, "notes_on_the_results": {"notes": ["Band gap by evGW₀: 1.85 eV, indirect, from a point near k = (0.27, 0.95, 0.01) to Γ. The least direct gap is 2.38 eV, at Γ. Here k is in the reciprocal axes of the conventional cell.", "Between the two edge states r²SCAN gives a gap of 1.13 eV, one step of GW from it gives 1.76 and evGW₀ gives 1.85.", "One step keeps only the share Z of the correction, 0.76 at the top and 0.79 at the bottom, and iterating the levels restores part of the rest.", "Convergence: the first step is our DFT code's, extrapolated in its k-mesh and basis, with a remainder that is fitted to higher cutoffs in small cells. What the cycles add to it is VASP's, on 3 k-points with the screening cut off at 100 eV. The numerical error is about ±0.10 eV, its largest part from the first step's extrapolations.", "Spin–orbit coupling narrows r²SCAN's gap by 0.02 eV, which isn't included."], "on_the_method": {"caveats": ["The numerical error is about ±0.10 eV, its largest part from the first step's extrapolations."], "uncertainty_of_the_calculation": {"band gap": "0.1 eV"}}}, "run_times": {"this_calculation": ["Our DFT code, G₀W₀@r²SCAN quasiparticle energies with their ground state, 3 runs (18 atoms): from 60 s (3 k-points, 1,351 bands, 100 eV screening cutoff) to 1.9 min (5 k-points, 1,351 bands, 100 eV screening cutoff) on 4 vCPUs (Intel Xeon), summing to 4.6 min.", "Our DFT code, G₀W₀@r²SCAN quasiparticle energies with their ground state, 2 runs (18 atoms): 95 s (10 k-points, 1,351 bands, 100 eV screening cutoff) and 5.9 min (3 k-points, 2,734 bands, 165 eV screening cutoff) on 16 vCPUs (AMD EPYC).", "Our DFT code, G₀W₀@r²SCAN quasiparticle energies with their ground state (18 atoms, 3 k-points, 5,269 bands, 260 eV screening cutoff): 3.2 min on 60 vCPUs (AMD EPYC).", "Our DFT code, r²SCAN+rVV10 single point with band energies (18 atoms, 20 k-points, bands at 3 k-points): 45 s on 4 vCPUs (Intel Xeon).", "Our DFT code, r²SCAN single point, 2 runs (18 atoms): 50 s (20 k-points) and 2.4 min (80 k-points) on 4 vCPUs (Intel Xeon).", "Our DFT code, r²SCAN single point with band energies, 2 runs (18 atoms, 20 k-points): 12 s (bands at 21 k-points) and 18 s (bands at 49 k-points) on 16 vCPUs (AMD EPYC).", "Our DFT code, r²SCAN single point with band energies, 2 runs (18 atoms, 20 k-points): 61 s (bands at 2 k-points) and 2.0 min (bands at 17 k-points) on 4 vCPUs (Intel Xeon).", "Our DFT code, r²SCAN+SOC single point with band energies (18 atoms, 20 k-points, with a search for the band edges over many further k-points): 68 s on 16 vCPUs (AMD EPYC)."]}}